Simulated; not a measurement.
{"formula": "MgPd2Au6", "space_group": "P4_2/mnm", "property": "relaxed structure and formation energy", "method": {"name": "r²SCAN", "program": "dft", "known_error": "On alloys and other crystals with few anions or none in our tests, it missed measured formation enthalpies by 0.05 eV per atom and volumes by 1.5% on average. Its competing phases and elements may have used any of our builds. Put on one zero, their energies agreed within 0.13 meV per atom in nine of ten, but about one magnetic run in fifty ended in another state."}, "notes": ["A learned potential took the relaxation's first steps, and DFT finished it. No distortion of lower symmetry was looked for, except any that an order of spins or orbitals brings, so the crystal may be unstable against one.", "The values with spin–orbit coupling rest on a further run, with no atom moved. All the others leave it out.", "The hull is built from a list of measured and predicted phases of these elements, in the same method. Most of those were relaxed by a learned potential and then loosely by DFT, which in a few left the potential's cell as it was.", "In our tests the cohesive energies of 22 transition metals missed by 0.4 eV per atom on average, and a compound carries its elements' errors in proportion.", "The states at the Fermi level are averaged over about 0.1 eV.", "A label such as Au1 counts that element's sites, in the structure's order.", "The formation energy is relative to hcp Mg, fcc Pd (ferromagnetic in r²SCAN, unlike the real metal; the moments lower that metal by about 10 meV per Pd atom) and fcc Au.", "Our list of phases has no other structure of this formula, so none was compared."], "structure": {"cell": {"a": 8.63, "c": 4.04}, "sites": [["Mg", "2a", 0, 0, 0], ["Pd", "4f", 0.3381, 0.3381, 0], ["Au", "4g", 0.3349, 0.6651, 0], ["Au", "8i", -0.0003, 0.671, 0]], "relaxed_in": "r²SCAN", "before_relaxation": {"source": "a guess, made by putting other elements into another crystal's structure, and relaxing or resizing it with learned potentials", "space_group": "P4_2/mnm", "cell": {"a": 8.691, "c": 4.026}, "sites": [["Mg", "2a", 0, 0, 0], ["Pd", "4f", 0.3365, 0.3365, 0], ["Au", "4g", 0.3361, 0.6639, 0], ["Au", "8i", 0.0005, 0.6706, 0]]}}, "values": {"formation_energy_eV_per_atom": -0.279, "energy_above_hull_meV_per_atom": 4, "cohesive_energy_eV_per_atom": 3.66, "band_gap_eV": 0.0, "states_at_fermi_level_per_eV_per_atom": 0.26, "unenhanced_sommerfeld_coefficient_mJ_per_K2_per_mol_of_atoms": 0.61, "density_g_per_cm3": 15.66, "volume_Å3_per_atom": 16.71, "magnetic_order": "none", "formation_energy_with_spin_orbit_eV_per_atom": -0.285, "band_gap_with_spin_orbit_eV": 0.0, "states_at_fermi_level_with_spin_orbit_per_eV_per_atom": 0.27, "dimensions_of_bonding": 3, "is_polar": false, "nearest_neighbours_Å": {"Pd–Au": 2.82, "Mg–Pd": 2.83, "Mg–Au": 2.84}, "neighbours": {"Mg": "4 Pd at 2.83 Å and 8 Au (4 at 2.84 and 4 at 2.85 Å) [cuboctahedron]", "Pd": "10 Au (2 at 2.82, 4 at 2.85 and 4 at 2.92 Å) and 2 Mg at 2.83 Å [cuboctahedron]", "Au1": "4 Pd (2 at 2.82 and 2 at 2.92 Å), 6 Au (4 at 2.85 and 2 at 2.89 Å) and 2 Mg at 2.85 Å [cuboctahedron]", "Au2": "1 Mg at 2.84 Å, 8 Au at 2.85 to 2.95 Å and 3 Pd (2 at 2.85 and 1 at 2.92 Å) [cuboctahedron]"}, "shortest_distances_of_other_pairs_Å": {"Pd–Pd": 3.95}, "lowest_mixture_of_other_formulas": [{"formula": "MgPd2Au5", "space_group": "Pbam", "share_of_atoms": 0.889, "formation_energy_eV_per_atom": -0.318, "structure_is_from": "OQMD"}, {"formula": "Au", "share_of_atoms": 0.111}], "energy_above_that_mixture_meV_per_atom": 4}, "notes_on_the_results": {"notes": ["The relaxed crystal is itself among the listed phases, one built by analogy with a form of Pd₂Au₆Cd.", "No lower state came from starting with parallel spins.", "Its electrons could fill whole bands, but these overlap the next by at least 1.63 eV."]}, "run_times": {"relaxation_and_ground_state": ["The learned potential PET-MAD, first guess at the structure, which DFT may not use (18 atoms): 10 s on 4 vCPUs (AMD EPYC).", "r²SCAN single point, 5 runs (18 atoms): from 13 s (108 k-points, light settings) to 33 s (300 k-points) on 4 vCPUs (AMD EPYC), summing to 2.0 min.", "r²SCAN relaxation (18 atoms, 126 k-points, 5 steps): 13 s on 16 vCPUs (AMD EPYC).", "r²SCAN single point with band energies (18 atoms, 160 k-points, bands at 103 k-points): 21 s on 16 vCPUs (AMD EPYC).", "r²SCAN single point with density of states (18 atoms, 64 k-points, 512-point k-mesh for the density of states): 46 s on 16 vCPUs (Intel Xeon).", "r²SCAN+SOC single point with density of states (18 atoms, 64 k-points, 512-point k-mesh for the density of states): 47 s on 16 vCPUs (AMD EPYC).", "Together these used 42 vCPU-minutes."]}}